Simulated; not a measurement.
{"formula": "TiV2O6", "space_group": "Cm", "property": "lattice thermal conductivity", "of": {"temperature_K": 600}, "method": {"name": "the phonons' Boltzmann equation with three-phonon, four-phonon and isotope scattering but none by spins, and wave-like tunnelling between branches, on forces from r²SCAN+U", "program": "The DFT code, phono3py 4.13 and FourPhonon 1.3, with our own scripts for the force constants", "known_error": "In our test of r²SCAN near 300 K on 7 crystals with such strongly damped phonons, it was typically a factor of 1.4 from the measured value, and mostly too low. None of those was a metal or a magnet, or held hydrogen."}, "notes": ["The crystal is taken as perfectly ordered, and any mixing of its elements on one kind of site, as in a solid solution, would usually lower the conductivity, and greatly if their masses differ widely.", "The conductivity is a mean over directions, for the perfect lattice as it is at 0 K, whether or not that survives to this temperature.", "The force constants were fitted to the forces in 76 randomly displaced supercells, with Born charges found by perturbation theory with PBEsol+U, on the crystal as relaxed in that, with a U of 2.4 eV on V.", "The strongest bonds set the cubic forces' share, which says little of a loosely held atom.", "The carriers' medians are weighted by the heat that each mode carries, and that of the free path needn't be the product of the other two. These medians follow whichever modes still carry the heat, so more scattering can raise them.", "Branches are counted from the lowest at each wavevector.", "The phonons' mesh has 1,170 wavevectors, and a listed mode's share of the heat is that of all its equivalent wavevectors together. The modes nearest Γ also stand for the longer waves that the mesh misses, so their shares, and those of the lowest frequencies, depend on the mesh.", "Tunnelling between branches is in the conductivity, and is left out of the shares of the heat and of the medians.", "An element's sites are numbered in the order in which the structure lists them.", "The heat capacity and the diffusivity too are the vibrations' alone.", "Wavevectors q are in the reciprocal axes of the conventional cell.", "The remaining notes are on the crystal's structure and ground state.", "r²SCAN+U can choose the wrong magnetic order, or give one to a crystal that really has none.", "A U can give moments to a compound with one d electron that really has none, as it does the metal SrVO₃, and VO₂, whose ions really pair."], "caution": "Some of these results are doubtful; see the notes after them.", "values": {"conductivity_W_per_m_K": 4.5, "conductivity_by_axis_W_per_m_K": {"a": 3.5, "b": 5.4, "c": 4.9}, "principal_conductivities_W_per_m_K": [3.2, 4.9, 5.4], "isotopically_pure_conductivity_W_per_m_K": 4.5, "conductivity_in_100_nm_grains_W_per_m_K": 3.4, "conductivity_by_axis_within_one_100_nm_grain_W_per_m_K": {"a": 2.5, "b": 4.1, "c": 3.7}, "frequency_below_which_heat_is_carried_in_100_nm_grains_cm-1": {"50%": 94, "90%": 329}, "percent_of_heat_by_the_lowest_three_branches_in_100_nm_grains": 72, "lattice_thermal_diffusivity_mm2_per_s": 1.3, "isochoric_heat_capacity_MJ_per_m3_K": 3.46, "heat_carriers": {"median_free_path_nm": 23, "median_speed_km_per_s": 3.9, "median_lifetime_ps": 4.1, "percent_of_heat_capacity_that_carries_half_the_heat": 0.37}, "frequency_below_which_heat_is_carried_cm-1": {"50%": 72, "90%": 268}, "percent_of_heat_by_frequency_cm-1": {"0 to 50": 34, "50 to 100": 33, "100 to 150": 12, "150 to 200": 6, "200 to 250": 3, "250 to 300": 3, "300 to 350": 2, "350 to 400": 1, "400 to 450": 1, "over 450": 4}, "percent_of_heat_by_branch": {"1": 38, "2": 26, "3": 18, "4": 4, "5": 3, "6": 1, "7 to 27": 12}, "modes_that_carry_the_most_heat": [{"branch": 2, "at": "q = (0, 1/13, 0)", "equivalent_wavevectors": 2, "frequency_cm-1": 31, "speed_km_per_s": 4.5, "lifetime_ps": 75, "percent_of_heat": 5.4}, {"branch": 1, "at": "q = (0, 0, 1/9)", "equivalent_wavevectors": 2, "frequency_cm-1": 29, "speed_km_per_s": 4.3, "lifetime_ps": 87, "percent_of_heat": 5.3}, {"branch": 1, "at": "q = (0, 1/13, 0)", "equivalent_wavevectors": 2, "frequency_cm-1": 23, "speed_km_per_s": 3.6, "lifetime_ps": 99, "percent_of_heat": 4.4}, {"branch": 1, "at": "q = (1/5, 0, 0)", "equivalent_wavevectors": 2, "frequency_cm-1": 24, "speed_km_per_s": 3.2, "lifetime_ps": 77, "percent_of_heat": 2.9}, {"branch": 1, "at": "q = (1/5, 1/13, −1/9)", "equivalent_wavevectors": 4, "frequency_cm-1": 42, "speed_km_per_s": 3.9, "lifetime_ps": 25, "percent_of_heat": 2.3}, {"branch": 1, "at": "q = (1/5, 0, −1/9)", "equivalent_wavevectors": 2, "frequency_cm-1": 32, "speed_km_per_s": 3.8, "lifetime_ps": 37, "percent_of_heat": 2.0}, {"branch": 3, "at": "q = (0, 1/13, 1/9)", "equivalent_wavevectors": 4, "frequency_cm-1": 81, "speed_km_per_s": 8.4, "lifetime_ps": 4.6, "percent_of_heat": 1.9}, {"branch": 2, "at": "q = (1/5, 0, −1/9)", "equivalent_wavevectors": 2, "frequency_cm-1": 35, "speed_km_per_s": 4.1, "lifetime_ps": 29, "percent_of_heat": 1.8}], "heat_capacity_weighted_anharmonic_linewidth_percent_of_frequency": 5.4, "cubic_forces_at_classical_thermal_displacements_percent_of_harmonic": 21, "four_phonon_percent_of_heat_carrying_phonons_scattering": 10, "tunnelling_percent_of_conductivity": 18}, "structure": {"cell": {"a": 9.202, "b": 3.829, "c": 5.902, "beta": 108.9}, "sites": [["Ti", "2a", 0, 0, 0], ["V", "2a", 0.077, 0, 0.5767], ["V", "2a", 0.726, 0, 0.3418], ["O", "2a", 0.176, 0, 0.8713], ["O", "2a", 0.1883, 0, 0.3442], ["O", "2a", 0.5487, 0, 0.0601], ["O", "2a", 0.59, 0, 0.5251], ["O", "2a", 0.8877, 0, 0.2372], ["O", "2a", 0.8936, 0, 0.6829]], "relaxed_in": "r²SCAN+U (U = 1.4 eV on Ti and 1 eV on V)", "starting_structure": "a calculated one from the Alexandria database"}, "ground_state": {"method": "r²SCAN+U", "program": "dft", "energy_above_hull_meV_per_atom": 91, "magnetic_order": "antiferromagnetic", "kind_of_order_is_decided_in_this_method": false}, "notes_on_the_results": {"notes": ["The direction of the lowest principal value lies 4° from the normal to b and c.", "The forces are those of the antiferromagnetic state that was calculated, at 0 K. Its spins or orbitals then have less symmetry than the crystal, so the fit averages the force constants over their domains, and misses the harmonic forces by 0.6%. Heat that the spins carry is left out, and so is their scattering of phonons. That scattering would lower the lattice's part, above all where the spins are disordered. In our test at 300 K, MnF₂, MnO and MnTe, and NiO and Fe₂O₃ with a U, came out at 0.7 to 1.4 times their measured conductivities, but Cr₂O₃ at 3.4 times.", "The conductivity would be 10% higher without four-phonon scattering, and unchanged in the relaxation-time approximation.", "Our own correction for the longest sound waves, which phono3py's mesh samples poorly, gives 14% of the conductivity.", "The grains' walls are taken to scatter every phonon. The conductivity in grains includes 0.81 W/(m K) of tunnelling, which was calculated again with the walls' scattering added to the modes' widths. The values by axis within one grain include tunnelling.", "Tunnelling isn't calculated again for the mean values without four-phonon scattering and with one isotope of each element, but is held at 0.81 W/(m K).", "By the fitted force constants, the lowest optical mode at Γ is 151 cm⁻¹, moving the atoms mostly along b, with 65% of its kinetic energy on Ti and 25% on V (25% on V1); and the lowest mode of the waves that double the cell, at q = (1, 0, 1/2), is 90 cm⁻¹, with 38% of its kinetic energy on V (33% on V2), 35% on Ti and 27% on O. A mode can be low because its atoms are heavy, so these shares needn't show which atom is held most loosely.", "At 600 K its phonons are strongly damped. Heat then also shifts their frequencies, which is left out, and can change the value by a third or more.", "A separate calculation of its harmonic spectrum, by frozen waves, found no imaginary mode at its own wavevectors."]}, "run_times": {"this_property": ["Drawing of randomly displaced supercells: 2 s on 4 vCPUs (AMD EPYC).", "r²SCAN+U single point, 82 runs (spin-polarised): from 26 s (54 atoms, 12 k-points) to 5.8 min (72 atoms, 12 k-points) on 16 vCPUs, summing to 95 min.", "PBEsol+U single point, 4 runs (18 atoms, spin-polarised): from 11 s (36 k-points, light settings) to 21 s (48 k-points) on 4 vCPUs (AMD EPYC), summing to 65 s.", "PBEsol+U single point (18 atoms, 240 k-points, spin-polarised): 23 s on 16 vCPUs (AMD EPYC).", "PBEsol+U search for the lowest filling of the orbitals, 2 runs (18 atoms, 12 k-points, spin-polarised, light settings): 6 to 22 s each on 4 vCPUs (AMD EPYC).", "PBEsol+U relaxation (18 atoms, 48 k-points, spin-polarised, 7 steps): 17 s on 16 vCPUs (AMD EPYC).", "PBEsol+U single point with band energies, 3 runs (18 atoms, 240 k-points, spin-polarised): from 28 s (bands at 15 k-points) to 78 s (bands at 201 k-points) on 16 vCPUs (AMD EPYC), summing to 2.5 min.", "PBEsol+U DFPT permittivity and Born charges with their ground state (18 atoms, 140 k-points, 192-point k-mesh for the field's response in a reduced basis, spin-polarised): 6.1 min on 16 vCPUs (Intel Xeon).", "phono3py and FourPhonon, phonon Boltzmann transport with three-phonon scattering and randomly sampled four-phonon processes, after a fit of force constants to given forces (9 atoms, 1,170 three-phonon q-points): 6.8 min on 16 vCPUs (AMD EPYC).", "Together these used 30 vCPU-hours."]}}